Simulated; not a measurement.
{"defect": "a dangling bond on Ga, backed by three N", "passivant": "NH₂", "place": "0.7 Å into the GaN from interface 1, the Ga face, (0001), of GaN under SiO₂", "stack": "SiO₂ on the polar faces of GaN", "series": ["one dangling bond's passivants (at H155, a dangling bond on Ga, backed by three N) in a stack of SiO₂ on the polar faces of GaN, by the passivant", "NH₂ on the dangling bonds in a stack of SiO₂ on the polar faces of GaN"], "model": "The clean cell has 266 atoms and is 11.5 × 11.5 Å in the plane. It repeats 12 Å of GaN and 13 Å of amorphous SiO₂, with no vacuum. In the plane the GaN has r²SCAN's lattice constant (a = 3.184 Å). The film is one small, fully bonded network of about 2.3 g/cm³, which stands in for the glass. Interface 1 has 12 Ga–O bonds to the film. Interface 2 has seven N–Si and four N–Ga bonds to the film, with four Ga atoms in the film beside it. Both faces' bonding was chosen by counting electrons, to fill every bond and to offset the crystal's polarisation. The cell has one threefold Ga atom and three threefold O atoms. The cell is one of 48 networks that were annealed by switching bonds under a model of springs, with six H atoms on chosen sorts of site. The learned potential PET-MAD relaxed the lowest, and r²SCAN chose among eight for a low energy, a clean gap, a small field in the channel and a usual density. The cell was aged until 47 anneals and pushes with PET-MAD proposed nothing that r²SCAN put 0.01 eV lower. r²SCAN then relaxed its atoms and its period. A real interface has many local structures, and this is only one.", "method": "Plane-wave PAW DFT in our DFT code, with waves that fade out about a cutoff of 510 eV and end at 561, the one k-point (¼, ¼, ¼) and 0.01 eV of Gaussian smearing. The meta-GGA r²SCAN and the screened hybrid HSE06 each relaxed all the atoms, at a fixed lattice. The learned potential PET-MAD, which knows no charge, relaxed 12 starts of the bare defect and 122 with the passivant, and proposed their forms. Rough neutral single points, and then the relaxed states' orbitals, suggested which charges could be stable with the Fermi level between about -1.0 and 4.8 eV on HSE06's scale below. No charge past ±4 was tried, nor past ±2 in a cell that differs from the clean one only by an O atom or an added H. r²SCAN relaxed the likeliest forms, and any that were built by rule, with the charge +1, 0 or −1 when bare and +2, +1 or 0 with the passivant. In each charge that the passivated one held, it also relaxed any new form among the lowest two that another learned potential found from those forms and 32 or more distortions. For the passivated defect that search had two rounds, whose starts and forms are counted together, repeats included. The second had more and other distortions, and handed up to twice as many forms to r²SCAN. HSE06 relaxed the lowest of them, and further starts. Each charge's lowest state was then solved again with a free spin and a search for lower electronic states. A charge counts only if it stays at the defect, and its periodic images are removed by this study's own solution of Komsa and Pasquarello's model for layered dielectrics. The single points are only of the charges that HSE06 holds. So small a cell can't show a shallow level. A layer's band edges are calculated apart, in the same functional on a k-mesh, and lined up by the potential at its inner atoms. They are the bulk material's, and lack a thin layer's confinement, though a monolayer's are those of the lone sheet. A crystal's have r²SCAN's shift from spin–orbit coupling, which nothing else has, and a glass's lie in the tails of its bands. No energy has vibrations or temperature.", "known_errors": "Against 10 measured activation energies of H₂'s reaction with dangling bonds and of the H's loss, with zero-point terms, HSE06 was 0.35 eV off on average (16% of their size). That missed our marks, but beat predicting no change between like cases. The others' mean misses were: HISS 0.36 eV (17%), r²SCAN 0.39 eV (18%). At the Si and Ge of a channel, its barriers counted from H₂ in the gas were on average 0.33 eV too low (21%), and its energies to free an H atom 0.48 eV too high (18%). Some of the measured barriers count from H₂ dissolved in the oxide, which could move that first error by 0.1 eV (6%) either way. Those are all in Si, SiGe, SiC or SiO₂, and no other material's, passivant's or step's energy was checked. r²SCAN's anharmonic X–H stretches were on average 2.6% from 12 measured ones, some of them on free surfaces. That failed our check, as it did no better between like cases than predicting no change. Against 10 measured levels of dangling bonds at Si and SiC under SiO₂, HSE06 was 0.58 eV off on average (28% of the gap). That failed our check, as it did no better between like cases than predicting no change. On Si its +1/0 levels were on average 0.31 eV too low (28%), and its 0/−1 levels 0.13 eV too high (12%). On SiC those of a C adatom over a second-layer C, which may not be the measured centre, were 2.01 eV too high (62%). On the hollow site, which was tried afterwards, its +1/0 level was 0.43 eV too low (13%), and its 0/−1 level 0.92 eV too high (28%). Against 46 measured levels of main-group defects in bulk crystals, placed in the middle of such stacks' channels, HSE06 gave a value for 43, and was 0.13 eV off on average (7% of the gap). That missed our marks, but beat predicting no change between like cases. Against 24 measured levels of transition metals placed likewise, HSE06 was 0.18 eV off on average (13% of the gap). That passed our check. Against 9 measured levels in insulators, which are less surely assigned, HSE06 gave a value for 7, and was 0.54 eV off on average (8% of the insulator's calculated gap), mostly too low. That missed our marks, but beat predicting no change between like cases. Against 36 measured valence offsets at insulators, HSE06 was 0.73 eV off on average (36% of their size), mostly too low. That missed our marks, but beat predicting no change between like cases. HSE06's isotropic hyperfine couplings were a median of 22% from 9 measured ones. That missed our marks, but beat predicting no change between like cases. This stack's HSE06 barrier for holes from GaN into amorphous SiO₂, at its (0001) face, is 1.16 eV (53%) under the median of 4 laboratories' measurements, which span 1.4 eV. This stack's HSE06 barrier for holes from GaN into amorphous SiO₂, at its (000-1) face, is 1.60 eV (60%) under the median of 2 laboratories' measurements, which span 1.1 eV. This stack's HSE06 barrier for electrons from GaN into amorphous SiO₂, at its (0001) face, is 0.31 eV (11%) over one laboratory's measurement. This stack's HSE06 barrier for electrons from GaN into amorphous SiO₂, at its (000-1) face, is 1.10 eV (52%) over one laboratory's measurement. A 4×4 k-mesh moved r²SCAN's formation energies of seven defects by up to 0.03 eV (about 1%) in a stack on Si that is 12 Å wide, and a Si vacancy's by 0.18 eV (about 5%) in one of 11 Å. The search for forms had one round unless the method says two, and it can miss a lower one, above all in a glass. After one round, a harder search put some charge over 0.1 eV lower in r²SCAN in 18 of 70 random defects, by 0.55 eV on average (19% of those formation energies) and up to 1.3. After two, a third round did so in 8 of 50 others, by 0.47 eV on average (23% of those formation energies) and up to 1.0. A state with fewer than two unpaired electrons had our DFT code's light search for lower electronic states, and its standard one lowered none of 180 such states. In 139 defects, VASP's r²SCAN levels on the same structures differed by 0.02 eV on average (0.8% of the first layer's HSE06 gap). In 73 cases drawn at random, a wider search from another seed found a passivated form over 0.1 eV lower in r²SCAN for 21, by up to 3.44 eV (74% of its binding energy). In 69 cases, VASP's r²SCAN binding energy on the same structures differed by 0.03 eV on average (0.5%).", "notes": ["The stack was built round an H atom at this site, so a larger passivant may have less room than one that was there as the insulator grew.", "In each charge the search preferred forms in which the passivant stays as a cap on that atom. One with other bonds can be lower.", "In HSE06 the passivant isn't only a cap, as it also bonds to other atoms: in charge +2, O152; in charge 0, Ga149. Such a charge's energies aren't those of one bond.", "Bare: At a level outside the gap of GaN, one of the two charges would in time give its carrier to those bands. It stays at the defect here, since this thin cell's gap is wider or its own atoms hold it.", "With the passivant: The defect may have further levels in its own layer's wider gap, since a charge whose orbital lies in the bands of GaN can't be kept on it here.", "With the passivant: In charge +2 it lies 0.9 Å into the amorphous SiO₂ from interface 1, the Ga face, (0001), of GaN under SiO₂.", "With the passivant: In charge +1 it lies 0.9 Å into the amorphous SiO₂ from interface 1, the Ga face, (0001), of GaN under SiO₂.", "With the passivant: In charge 0 it lies 0.6 Å into the amorphous SiO₂ from interface 1, the Ga face, (0001), of GaN under SiO₂."], "conventions": "Edges, levels and orbitals count from each functional's own valence edge of GaN, where that layer comes nearest to the bare defect. A built-in field makes that edge vary with depth, which moves any energy that changes the charge. A binding energy is what it takes to remove the passivant, and a reaction energy is negative where passivation gives energy off. An energy at an edge or at mid-gap has the Fermi level there in GaN, and each defect in its lowest held charge. Atoms keep their numbers in the clean stack, added ones follow those, and z runs across the layers. Each near atom is at its periodic image nearest the defect, so a bond may cross the cell's edge. An IAO charge is an atom's charge in our DFT code's intrinsic atomic orbitals.", "band_edges_eV": {"HSE06": {"GaN": {"valence": 0.0, "conduction": 3.21}, "amorphous SiO₂": {"valence": -1.03, "conduction": 6.44}}, "HISS": {"GaN": {"valence": 0.0, "conduction": 4.06}, "amorphous SiO₂": {"valence": -1.33, "conduction": 7.21}}, "TASK": {"GaN": {"valence": 0.0, "conduction": 3.11}, "amorphous SiO₂": {"valence": -0.91, "conduction": 7.58}}, "r²SCAN": {"GaN": {"valence": 0.0, "conduction": 2.36}, "amorphous SiO₂": {"valence": -0.76, "conduction": 5.6}}, "G₀W₀ from HSE06, in the bulk crystal, on HSE06's scale, with no like correction to the defect's levels": {"known_error": "G₀W₀'s edges aren't shown to be better than the hybrids'. It has no vertex terms or vibrations, its gap of Si is 1.41 eV, or 26% over the 1.12 measured at room temperature, and a start from r²SCAN made seven crystals' gaps 6 to 15% narrower.", "GaN": {"valence": -0.8, "conduction": 3.11}}}, "binding_energy_eV": {"against a free NH₂ radical": {"with both in charge +1": {"HSE06": 1.41, "HISS": 1.57, "r²SCAN": 1.69}, "with both in charge 0": {"HSE06": 4.05, "HISS": 4.2, "r²SCAN": 4.1}, "at the valence edge": {"HSE06": 2.47, "HISS": 2.89, "r²SCAN": 1.92}, "at mid-gap": {"HSE06": 2.65, "HISS": 2.74, "r²SCAN": 2.97}, "at the conduction edge": {"HSE06": 4.05, "HISS": 4.2, "r²SCAN": 4.1}}}, "reaction_energy_at_mid-gap_eV": {"exchanging atoms with N₂ molecules and H₂ molecules": {"HSE06": -1.17, "HISS": -1.39, "r²SCAN": -1.49}, "from NH₃, giving off 1/2 H₂": {"HSE06": -0.06, "HISS": -0.16, "r²SCAN": -0.5}}, "effect on the gap of GaN": {"bare, it has a deep level in the gap; with the passivant, it has a deep level in the gap": ["HSE06", "HISS", "r²SCAN"], "bare, it has a deep level in the gap; with the passivant, it is neutral across the gap": ["TASK"]}, "lowest_held_charges_as_the_Fermi_level_rises_through_that_gap": {"bare": {"HSE06": ["+1", "0"], "HISS": ["+1", "0"], "TASK": ["+1", "0"], "r²SCAN": ["+1", "0"]}, "passivated": {"HSE06": ["+2", "0"], "HISS": ["+2", "0"], "TASK": ["0"], "r²SCAN": ["+2", "0"]}}, "charge_transition_levels_eV": {"bare": {"+1/0": {"HSE06": 3.0, "HISS": 3.48, "TASK": 2.44, "r²SCAN": 2.31}, "0/−1": {"HSE06": 3.76, "HISS": 4.41, "TASK": 3.53, "r²SCAN": 3.07}}, "passivated": {"+2/+1, which are never the lowest together in HSE06": {"HSE06": 1.06, "HISS": 1.32, "TASK": 0.11, "r²SCAN": 0.23}, "+2/0": {"HSE06": 0.71, "HISS": 1.09, "TASK": -0.06, "r²SCAN": 0.07}, "+1/0, which are never the lowest together in HSE06": {"HSE06": 0.37, "HISS": 0.85, "TASK": -0.22, "r²SCAN": -0.1}}}, "agreement_of_the_functionals": {"spread_of_the_binding_energy_at_mid-gap": "0.32 eV, or 12% of HSE06's binding energy", "all_give_the_reaction_with_the_elements_one_sign": true}, "bare_at_mid-gap_in_HSE06": [{"charge": "+1", "net_spin_moment_mu_B": 0, "atoms": [{"atom": "Ga141", "bonds_angstrom": {"N125": 1.851, "N123": 1.861, "N126": 1.874}, "bond_angles_degrees": [115.2, 116.8, 118.6], "iao_charge": 0.98, "iao_charge_in_the_clean_stack": 0.65}], "largest_move_of_a_host_atom_angstrom": {"within 5 Å": 0.41, "beyond": 0.13}, "included_correction_for_periodic_images_eV": 0.12}], "passivated_in_HSE06": [{"charge": "+2", "net_spin_moment_mu_B": 0, "atoms": [{"atom": "N267", "bonds_angstrom": {"H269": 1.023, "H268": 1.039, "O152": 1.421, "Ga141": 2.158}, "bond_angles_degrees": [106.6, 107.2, 107.5, 109.9, 111.1, 114.3], "iao_charge": -0.31}, {"atom": "H268", "bonds_angstrom": {"N267": 1.039}, "iao_charge": 0.34}, {"atom": "H269", "bonds_angstrom": {"N267": 1.023}, "iao_charge": 0.34}, {"atom": "Ga141", "bonds_angstrom": {"N125": 1.903, "N123": 1.928, "N126": 1.933, "N267": 2.158}, "bond_angles_degrees": [85.5, 108.9, 110.4, 112.4, 112.5, 125.0], "iao_charge": 0.91, "iao_charge_in_the_clean_stack": 0.65}, {"atom": "Ga149", "bonds_angstrom": {"N133": 1.867, "N135": 1.874, "N123": 1.884}, "bond_angles_degrees": [114.6, 118.0, 122.7], "iao_charge": 0.95, "iao_charge_in_the_clean_stack": 0.98}, {"atom": "O152", "bonds_angstrom": {"N267": 1.421, "Si201": 1.745, "Ga148": 2.082}, "bond_angles_degrees": [114.2, 117.0, 125.9], "iao_charge": -0.49, "iao_charge_in_the_clean_stack": -0.81}], "new_bonds_angstrom": {"Ga141–N267": 2.16, "O152–N267": 1.42, "N267–H268": 1.04, "N267–H269": 1.02}, "broken_bonds_angstrom": {"Ga149–O152": 3.26}, "largest_move_of_a_host_atom_angstrom": {"within 5 Å": 0.91, "beyond": 0.29}, "localised_orbitals": [{"eV": 4.49, "spin": "both", "filling": 0.0, "share_on_the_near_atoms": 0.44, "largest_shares": {"Ga141": 0.12, "Ga144": 0.06, "N267": 0.06, "N126": 0.04}}], "included_correction_for_periodic_images_eV": 0.54}, {"charge": "+1", "net_spin_moment_mu_B": 1, "atoms": [{"atom": "N267", "bonds_angstrom": {"H269": 1.014, "H268": 1.023, "Ga141": 1.944}, "bond_angles_degrees": [110.7, 124.0, 125.3], "iao_charge": -0.45}, {"atom": "H268", "bonds_angstrom": {"N267": 1.023}, "iao_charge": 0.34}, {"atom": "H269", "bonds_angstrom": {"N267": 1.014}, "iao_charge": 0.34}, {"atom": "Ga141", "bonds_angstrom": {"N125": 1.906, "N123": 1.934, "N126": 1.938, "N267": 1.944}, "bond_angles_degrees": [96.2, 109.5, 110.9, 111.0, 114.3, 114.4], "iao_charge": 0.9, "iao_charge_in_the_clean_stack": 0.65}, {"atom": "Ga149", "bonds_angstrom": {"N123": 1.875, "N133": 1.877, "N135": 1.891}, "bond_angles_degrees": [114.3, 118.5, 120.4], "iao_charge": 0.96, "iao_charge_in_the_clean_stack": 0.98}, {"atom": "O152", "bonds_angstrom": {"Si201": 1.612, "Ga148": 1.82}, "bond_angles_degrees": [126.8], "iao_charge": -0.85, "iao_charge_in_the_clean_stack": -0.81}], "new_bonds_angstrom": {"Ga141–N267": 1.94, "N267–H268": 1.02, "N267–H269": 1.01}, "broken_bonds_angstrom": {"Ga149–O152": 3.21}, "largest_move_of_a_host_atom_angstrom": {"within 5 Å": 0.84, "beyond": 0.3}, "hirshfeld_spins": {"N267": 0.73}, "hyperfine_couplings_MHz": [{"atom": "N267", "isotope": "N-14", "isotropic": 41.3, "principal_values": [-3.1, -2.7, 129.8]}, {"atom": "H269", "isotope": "H-1", "isotropic": -62.3, "principal_values": [-113.9, -72.0, -1.0]}, {"atom": "O152", "isotope": "O-17", "isotropic": -78.0, "principal_values": [-111.4, -61.5, -61.1]}, {"atom": "H268", "isotope": "H-1", "isotropic": -59.4, "principal_values": [-109.1, -69.9, 0.9]}], "localised_orbitals": [{"eV": 2.47, "spin": "down", "filling": 0.0, "share_on_the_near_atoms": 0.94, "largest_shares": {"N267": 0.58, "O152": 0.09}}], "included_correction_for_periodic_images_eV": 0.12}, {"charge": "0", "net_spin_moment_mu_B": 0, "atoms": [{"atom": "N267", "bonds_angstrom": {"H269": 1.011, "H268": 1.017, "Ga149": 1.997, "Ga141": 2.021}, "bond_angles_degrees": [89.3, 106.0, 109.1, 109.4, 119.3, 121.7], "iao_charge": -0.76}, {"atom": "H268", "bonds_angstrom": {"N267": 1.017}, "iao_charge": 0.33}, {"atom": "H269", "bonds_angstrom": {"N267": 1.011}, "iao_charge": 0.31}, {"atom": "Ga141", "bonds_angstrom": {"N123": 1.938, "N125": 1.958, "N126": 1.959, "N267": 2.021}, "bond_angles_degrees": [80.9, 102.7, 104.3, 105.7, 115.1, 145.8], "iao_charge": 0.92, "iao_charge_in_the_clean_stack": 0.65}, {"atom": "Ga149", "bonds_angstrom": {"N123": 1.94, "N135": 1.963, "N133": 1.98, "N267": 1.997}, "bond_angles_degrees": [81.4, 98.8, 106.7, 109.1, 113.1, 144.1], "iao_charge": 0.91, "iao_charge_in_the_clean_stack": 0.98}, {"atom": "O152", "bonds_angstrom": {"Si201": 1.606, "Ga148": 1.82}, "bond_angles_degrees": [127.8], "iao_charge": -0.88, "iao_charge_in_the_clean_stack": -0.81}], "new_bonds_angstrom": {"Ga141–N267": 2.02, "Ga149–N267": 2.0, "N267–H268": 1.02, "N267–H269": 1.01}, "broken_bonds_angstrom": {"Ga149–O152": 3.21}, "largest_move_of_a_host_atom_angstrom": {"within 5 Å": 1.1, "beyond": 0.35}, "included_correction_for_periodic_images_eV": 0.0, "near_atoms_angstrom": {"N267": [-0.33, 0.14, 0.06], "H268": [-0.51, -0.7, 0.6], "H269": [-0.18, 0.92, 0.69], "Ga141": [1.02, -0.36, -1.35], "Ga149": [-1.73, 0.31, -1.36], "N123": [-0.59, -1.01, -2.22], "O152": [-1.14, -2.38, 0.29], "O154": [0.91, 2.52, 0.56], "N126": [1.66, 1.38, -1.98], "O219": [2.4, 0.54, 1.64], "Ga142": [0.42, 2.68, -1.2], "N135": [-1.34, 2.15, -1.94], "Si178": [1.78, 2.03, 1.82], "Ga148": [-1.08, -2.73, -1.5], "O260": [-2.41, -0.86, 2.1], "N125": [2.43, -1.61, -1.87], "Si201": [-2.43, -2.26, 1.23], "O223": [0.92, 2.03, 3.18], "N133": [-3.59, -0.14, -1.84], "Ga138": [1.98, -3.46, -1.29], "Ga108": [-0.58, -0.95, -4.08], "Ga111": [1.63, 1.36, -3.95], "N96": [1.2, -0.4, -4.62], "Ga110": [2.48, -1.65, -3.85]}}], "hydrogen's_vibrations_in_r²SCAN": {"charge": "0", "stretches_with_only_that_bond's_atoms_moving_per_cm": [{"bond": "N267–H269", "length_angstrom": 1.013, "with_H": {"harmonic": 3501, "anharmonic_fundamental": 3339}, "with_D": {"harmonic": 2558, "anharmonic_fundamental": 2472}}]}, "higher_forms_with_the_passivant": {"charge +1": {"HSE06": [{"eV_higher": 0.07, "net_spin_moment_mu_B": 1, "new_bonds_angstrom": {"Ga141–N267": 1.95, "N267–H268": 1.03, "N267–H269": 1.01}}], "r²SCAN": [{"eV_higher": 0.07, "net_spin_moment_mu_B": 1, "new_bonds_angstrom": {"Ga141–N267": 1.95, "N267–H268": 1.03, "N267–H269": 1.02}}]}, "charge 0": {"r²SCAN": [{"eV_higher": 0.92, "net_spin_moment_mu_B": 0, "new_bonds_angstrom": {"Ga141–N267": 1.93, "Ga148–N267": 2.18, "N267–H268": 1.01, "N267–H269": 1.01}, "broken_bonds_angstrom": {"Ga136–O153": 2.8}}, {"eV_higher": 1.17, "net_spin_moment_mu_B": 0, "new_bonds_angstrom": {"Ga141–N267": 1.83, "N267–H268": 1.01, "N267–H269": 1.01}}]}}, "run_times": ["r²SCAN relaxation in our DFT code, 6 runs (265 to 266 atoms): 59 to 229 s each on 16 vCPUs (AMD EPYC).", "search of the defect's forms with the learned potential PET-MAD, 3 runs (265 to 268 atoms): 240 to 635 s each on 16 vCPUs (AMD EPYC).", "r²SCAN single point with a search for lower states in our DFT code, 4 runs (265 to 266 atoms): 127 to 326 s each on 16 vCPUs (AMD EPYC).", "r²SCAN rough single points on the proposed forms in our DFT code, 7 runs (265 to 268 atoms): 29 to 463 s each on 16 vCPUs (AMD EPYC, Intel Xeon, Intel Xeon 6975P-C).", "HSE06 relaxation in our DFT code (266 atoms): 371 s on 16 vCPUs (AMD EPYC).", "HSE06 single point with a search for lower states in our DFT code, 4 runs (265 to 266 atoms): 37 to 43 s each on one H200.", "HSE06 relaxation in our DFT code, 3 runs (265 atoms): 15 to 24 s each on one H200.", "HISS single point with a search for lower states in our DFT code, 4 runs (265 to 266 atoms): 54 to 93 s each on one H200.", "TASK single point with a search for lower states in our DFT code, 4 runs (265 to 266 atoms): 142 to 453 s each on 16 vCPUs (AMD EPYC).", "r²SCAN relaxation in our DFT code, 23 runs (266 to 268 atoms): 11 to 24 s each on one H100.", "relaxations with a learned potential, and not DFT, 6 runs (268 atoms): 8 to 10 s each on one shared H100.", "r²SCAN single point with a search for lower states in our DFT code, 3 runs (268 atoms): 13 to 16 s each on one H100.", "HSE06 relaxation in our DFT code, 4 runs (268 atoms): 18 to 27 s each on one H100.", "HSE06 single point with a search for lower states in our DFT code, 3 runs (268 atoms): 39 to 44 s each on one H100.", "HISS single point with a search for lower states in our DFT code, 3 runs (268 atoms): 55 to 57 s each on one H100.", "TASK single point with a search for lower states in our DFT code, 3 runs (268 atoms): 13 to 17 s each on one H100.", "r²SCAN displacements of hydrogen in our DFT code (268 atoms): 542 s on 16 vCPUs (Intel Xeon 6975P-C)."]}